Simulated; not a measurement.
{"property": "adsorption energy", "adsorbate": "MeSO3H", "adsorbate_name": "methanesulfonic acid", "adsorbate_formula": "CH4O3S", "surface": "bare W(110)", "series": ["Adsorption of MeSO3H on the close-packed faces of bare metals, changing the metal", "Adsorption of MeSO3H on the metals, nitrides and oxides that meet in selective deposition, changing the surface"], "definition": "The energy of the slab with one adsorbate, less those of the relaxed clean slab and the free adsorbate, so that a negative one means binding. It has no zero-point, thermal or spin–orbit term.", "method": "Plane-wave PAW DFT, with a dipole correction and Gaussian smearing of 0.2 eV, extrapolated to none. r²SCAN+rVV10 relaxed the slabs at a cutoff of 570 eV with a Γ-centred 3×3 mesh. rev-vdW-DF2 and vdW-DF2 each relaxed the lowest structure and its references again, with no search of its own (so a looser form may be lower in it) and with the slab scaled to its own lattice, at 510 eV (570 for vdW-DF2). The free adsorbate is in a box, at Γ with 0.01 eV of smearing, relaxed from a conformer that the learned potential OrbMol chose. The DFT code's cutoffs are the middle of a smooth edge, and its single points have its search for lower electronic states. The slab's runs have no spin.", "slab": "The slab was cut from the bulk crystal, with 4 atomic layers. The lowest 2 are held at the bulk's places. Its cell has 64 W, and one adsorbate on one side, which is 0.88 per nm².", "search": "The learned potential PET-MAD with D3 and another learned potential proposed poses from 240 starts and 48 further moves. DFT took a few steps in 10 trials, and went on to relax 5. The search was for the whole molecule, and didn't look for its reactions, whose products may lie much lower. Starts were put in contact, so a barrier may lie between the gas and a structure here.", "known_errors": "Against 16 measured energies of NH₃ and small organic molecules on Cu, Ag, Au and Pt, r²SCAN+rVV10 failed our check. It missed them by 0.22 eV on average (31% of their mean), always binding too strongly, and changes between like cases by 0.22 eV (42%). The other methods' errors in the energies were 11% in rev-vdW-DF2, 34% in vdW-DF2 and 55% in RPBE (4 cases). Against the RPA on its own structures, on Cu, Ru, Mo and TiN, r²SCAN+rVV10 bound molecules more strongly by 0.42 eV on average (44%, in 38 cases), and atoms and radicals by 0.45 eV (12%, in 17). rev-vdW-DF2 did so by 21% and 13%. In 70 random cases, two searches that were at least as thorough as this one differed by over 0.05 eV in five (by up to 1.2 eV, or about 50%), and in a sixth only one of them found a minimum with the molecule whole. So a lower structure is missed in a few per cent or more. In 25 cases, 1.3 to 2 times the area moved the energy by 0.02 eV on average (1%), and 0.19 at most. On ten metallic faces two more held layers moved CO's and O's energies by 0.06 eV on average (2%), and by 0.13 at most.", "adsorption_energy_eV": {"r²SCAN+rVV10": -1.2, "rev-vdW-DF2": -1.01, "vdW-DF2": -0.7}, "agreement": "The 3 functionals agree on the sign. They span 0.50 eV, or 42% of r²SCAN+rVV10's value.", "lower_product_from_another_start": {"about": "So in r²SCAN+rVV10 the whole adsorbate is at best metastable. The barrier to this wasn't calculated and may be high, and other products may lie lower.", "binding": "It is split into CH3O2S (bonded to the surface's W) and OH (bonded to the surface's W). Within the adsorbate 1 S–O bond opened.", "energy_from_the_same_zero_eV": {"r²SCAN+rVV10": -4.48, "rev-vdW-DF2": -4.23, "vdW-DF2": -3.82}}, "log10_of_the_desorption_rate_per_s": {"about": "Only an estimate, which takes the binding energy for the barrier. Its prefactor of 1e16 per second is assumed, and could be off by two or three powers of ten. Each 0.1 eV of error in the energy is about another, and r²SCAN+rVV10 mostly binds too strongly, so the true rate is probably higher, and may lie outside the range. A reaction may come first.", "150 °C": {"r²SCAN+rVV10": 2, "range_over_the_functionals": [2, 8]}, "300 °C": {"r²SCAN+rVV10": 5, "range_over_the_functionals": [5, 10]}}, "in_r²SCAN+rVV10": {"geometry": {"about": "A bond here is a distance within 0.4 Å of the sum of two covalent radii, or 0.3 Å with H.", "binding": "1 of its O is bonded to 1 W of the surface.", "bonds_to_the_surface": {"adsorbate O (which had bonds to 1 S) to surface W": {"ang": [2.15], "bond_index_ICOBI": [0.33]}}, "height_of_its_lowest_O_over_the_outermost_W_ang": 2.29, "its_most_changed_bonds_free_and_adsorbed_ang": {"O–H": [[0.967, 1.033]], "S–O": [[1.607, 1.55], [1.432, 1.477], [1.424, 1.418]]}, "largest_move_in_the_slab_but_for_H_ang": {"W": 0.14}, "shortest_distance_to_its_periodic_images_ang": 7.63}, "parts_of_the_energy_eV": {"straining_the_slab": 0.15, "straining_the_adsorbate": 0.29, "joining_the_two_in_those_shapes": -1.64}, "rVV10's_term_within_the_whole_eV": -0.37, "bader_charges_e": {"net_on_the_adsorbate's_atoms": -0.15, "at_its_closest_bonds_before_and_after": {"adsorbate O (which had bonds to 1 S)": [-1.38, -1.41], "surface W": [-0.06, 0.28]}}, "dipole_of_the_free_adsorbate_debye": 3.8, "work_function_clean_and_covered_eV": [4.99, 4.69], "d_band_centre_of_the_clean_site_from_the_fermi_level_eV": {"W": 0.0}, "other_relaxed_structures": [{"binding": "2 of its O are each bonded to 1 W of the surface.", "closest_bonds": ["adsorbate O (which had bonds to 1 S) to surface W, 2.30 Å", "adsorbate O (which had bonds to 1 S) to surface W, 2.34 Å"], "energy_from_the_same_zero_eV": -1.18}], "structure": {"about": "In Å, from the slab's nearest atom, with z along the outward normal.", "cell_ang": [[10.951, 0.0, 0.0], [-3.65, 10.325, 0.0], [0.0, 0.0, 28.0]], "adsorbate": ["C -0.46 2.02 3.63", "S 0.45 0.55 3.36", "O 0.47 -0.26 4.52", "O -0.10 -0.09 2.15", "O 1.89 1.03 3.04", "H -0.04 2.51 4.51", "H -1.50 1.73 3.79", "H -0.36 2.66 2.75", "H 2.02 1.19 2.03"], "nearest_atoms_of_the_slab": ["W 0.00 0.00 0.00", "W 2.75 0.02 -0.16", "W 1.84 2.59 -0.15", "W -0.91 2.60 -0.17", "W -2.75 -0.01 -0.16", "W 0.91 -2.60 -0.16", "W 4.57 2.58 -0.14", "W -1.84 -2.60 -0.16", "W 0.91 5.16 -0.14", "W -1.83 5.16 -0.15"]}}, "as_the_other_functionals_relaxed_it": {"rev-vdW-DF2": {"lattice_longer_by_percent": 0.3, "bond_from_its_O_to_W_ang": 2.17}, "vdW-DF2": {"lattice_longer_by_percent": 2.7, "bond_from_its_O_to_W_ang": 2.31}}, "orbital_levels_from_the_vacuum_eV": {"about": "An empty level within 1.2 eV of the vacuum is left out.", "r²SCAN+rVV10": {"free_adsorbate": {"highest_filled": -7.95}}}, "runs_below": "They are those on the slab with its adsorbate, and any that ran out of memory. The references' had like inputs, and are left out with their warnings. The first steps were stopped after six on purpose, which the DFT code can call a failure.", "run_times": ["relaxations with a learned potential, and not DFT (73 atoms): 32 s on one shared H100.", "search for poses with the learned potential PET-MAD-S 1.6.0 and D3 (73 atoms): 798 s on 16 vCPUs (AMD EPYC).", "r²SCAN+rVV10 first steps from several poses in the DFT code, 3 runs (73 atoms): 906 to 2,119 s each on 8 vCPUs (AMD EPYC).", "r²SCAN+rVV10 relaxation, 5 runs (73 atoms): 330 to 766 s each on 8 vCPUs (AMD EPYC).", "run in the DFT code that needed more memory, 2 runs: 329 to 676 s each on 8 vCPUs (AMD EPYC).", "r²SCAN+rVV10 single point (73 atoms): 467 s on 16 vCPUs (AMD EPYC).", "r²SCAN+rVV10 single point, 4 runs (73 atoms): 463 to 605 s each on 8 vCPUs (AMD EPYC).", "rev-vdW-DF2 relaxation, 2 runs (73 atoms): 382 to 454 s each on 8 vCPUs (AMD EPYC).", "rev-vdW-DF2 single point, 2 runs (73 atoms): 120 to 149 s each on 8 vCPUs (AMD EPYC).", "vdW-DF2 relaxation, 2 runs (73 atoms): 619 to 635 s each on 8 vCPUs (AMD EPYC).", "vdW-DF2 single point, 2 runs (73 atoms): 88 to 109 s each on 16 vCPUs (AMD EPYC)."]}